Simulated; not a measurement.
{"formula": "C22H20N4O6", "space_group": "P-1", "property": "refractive index and optical absorption", "method": {"name": "r²SCAN+rVV10 by independent particles, moved to HSE06's gap, without excitons, local fields, phonons or spin–orbit coupling", "program": "dft", "known_error": "In our tests on three crystals of molecules or rare-gas atoms the refractive index was 6 to 9% too high, partly because their relaxed cells are denser than the measured ones."}, "notes": ["Local fields, which are strong in a molecule or a molecular ion, would lower the index most along its bonds, and can halve the birefringence, though they hardly changed a carbonate's.", "The onsets rest on HSE06's gap, which is too narrow in such crystals, and leave out excitons, which lower a real edge and so take back much of that error, or reverse it. In our two tests, that gap lay 0.3 and 0.4 eV above the measured edge of absorption.", "Coordinates of k are in the reciprocal axes of the conventional cell.", "The remaining notes are on the crystal's structure and ground state.", "In a crystal of molecules, the gap in r²SCAN+rVV10 was typically 35 to 45% narrower than by G₀W₀ in our tests."], "structure": {"cell": {"a": 5.176, "b": 7.214, "c": 13.807, "alpha": 91.84, "beta": 81.13, "gamma": 74.37}, "sites": [["C", "2i", 0.0203, 0.4775, 0.0457], ["C", "2i", 0.0575, 0.4359, 0.1283], ["C", "2i", 0.0664, 0.8777, 0.2559], ["C", "2i", 0.0759, 0.8084, 0.3574], ["C", "2i", 0.0899, 0.3855, 0.2245], ["C", "2i", 0.0974, 0.6212, 0.6059], ["C", "2i", 0.1318, 0.5584, 0.6979], ["C", "2i", 0.3401, 0.2745, 0.2453], ["C", "2i", 0.3394, 0.8099, 0.1884], ["C", "2i", 0.3532, 0.2181, 0.3397], ["C", "2i", 0.469, 0.0444, 0.952], ["H", "2i", -0.0072, 0.0354, 0.2623], ["H", "2i", 0.0874, 0.172, 0.7751], ["H", "2i", 0.1475, 0.1796, 0.515], ["H", "2i", 0.1556, 0.9153, 0.0648], ["H", "2i", 0.2639, 0.5839, 0.5441], ["H", "2i", 0.3288, 0.4686, 0.7078], ["H", "2i", 0.4019, 0.6523, 0.1761], ["H", "2i", 0.4963, 0.8508, 0.2214], ["H", "2i", 0.4605, 0.8729, 0.6413], ["H", "2i", 0.5184, 0.2291, 0.1884], ["O", "2i", 0.1567, 0.1201, 0.5825], ["O", "2i", 0.2517, 0.0534, 0.9235], ["O", "2i", 0.2765, 0.6969, 0.3801], ["N", "2i", 0.1385, 0.2667, 0.4124], ["N", "2i", 0.3274, 0.8956, 0.0952]], "relaxed_in": "r²SCAN+rVV10", "starting_structure": "a measured one from the Crystallography Open Database"}, "values": {"refractive_index_at_long_wavelengths": 1.82, "electronic_permittivity": 3.4, "refractive_index_at_589_nm": 1.91, "refractive_index_at_589_nm_by_polarisation": {"at 17° from b": 1.53, "nearly perpendicular to the bc plane": 1.81, "at 17° from c": 2.39}, "birefringence_at_long_wavelengths": 0.674, "birefringence_at_589_nm": 0.855, "abbe_number": 11, "onset_of_direct_absorption_at_1_per_μm_eV": 3.46, "onset_above_band_gap_eV": 0.15, "onset_of_direct_absorption_at_10_per_μm_eV": 3.61, "direct_absorption_at_589_nm_per_μm": 0, "efficiency_of_an_ideal_solar_cell_0.5_μm_thick_by_direct_absorption_percent": 1.4}, "ground_state": {"method": "r²SCAN+rVV10", "program": "dft", "energy_above_hull_meV_per_atom": 252, "magnetic_order": "none"}, "notes_on_the_results": {"notes": ["Every transition is moved up by 0.87 eV, which makes the least direct gap 3.42 eV, as in HSE06. The band gap in HSE06 is 3.30 eV, and without phonons nothing is absorbed between the two.", "The transition across r²SCAN+rVV10's least direct gap, at the zone-boundary point k = (0.5, 0, 0), is forbidden or nearly so: its Kane energy 2|p|²/m is under 0.01 eV. The first transition at that point whose mean Kane energy is 1 eV or more lies 0.17 eV higher.", "Some polarisation reaches 1 per μm at 3.43 eV, and at 4.21 eV all of them do, a spread of 0.78 eV. The first polarisation lies at 23° from c and the last at 22° from b, 54° apart.", "Up to 10 eV, the mean ε₂, smoothed by 0.1 eV, has peaks of 9.1 at 3.8 eV, 4.3 at 5.8 eV, 2.4 at 6.4 eV and 2.2 at 8.0 eV.", "The mean indices, the absorption, its onsets and the efficiency are from n and k averaged over the three principal polarisations, whose permittivities are the eigenvalues of the complex tensor. The electronic permittivity is the mean of those eigenvalues in the static limit, and so needn't be the mean index squared.", "The remaining notes are on the crystal's structure and ground state.", "Its volume ends 9% smaller and its cell's b ends 7% shorter than in the measured structure from which it began. The calculation leaves out thermal and zero-point expansion."]}, "run_times": {"this_property": ["HSE06 single point with band energies (52 atoms, 24 k-points, bands at 5 k-points): 52 s on 32 vCPUs (Intel Xeon).", "r²SCAN+rVV10 single point with independent-particle optics (52 atoms, 40 k-points, 20-point k-mesh for the optics, 204 bands, k·p interpolation between the k-points): 57 s on 16 vCPUs (Intel Xeon).", "r²SCAN+rVV10 single point with independent-particle optics (52 atoms, 40 k-points, 1 k-point for the optics, 72 empty bands): 31 s on 16 vCPUs (Intel Xeon).", "Together these used 51 vCPU-minutes."]}}